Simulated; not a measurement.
{"formula": "Tl4SnTe3", "space_group": "I4/mcm", "property": "effective masses", "method": {"name": "r²SCAN+rVV10 without spin–orbit coupling or phonons, as the bare bands' conductivity masses, averaged over each edge's carriers at 300 K", "program": "The DFT code and BoltzTraP2 26.3.1", "known_error": "In our tests on two lead chalcogenides, of whose gaps spin–orbit coupling takes much, masses without it were about four times the measured ones or more."}, "notes": ["A carrier's mass is the harmonic mean over directions.", "The distance to the next band is the least at one k-point, among the states within 0.1 eV of the edge.", "The remaining notes are on the crystal's structure and ground state.", "The ground state's two gaps alone don't show whether spin–orbit coupling has inverted the bands.", "With spin–orbit coupling a gap in r²SCAN+rVV10 is usually too narrow, unless the bands are inverted, so it needn't be nearer the real one than the gap without."], "caution": "Some of these results are doubtful; see the notes after them.", "structure": {"cell": {"a": 8.823, "c": 13.042}, "sites": [["Tl", "16l", 0.1456, 0.6456, 0.1608], ["Sn", "4c", 0, 0, 0], ["Te", "4a", 0, 0, 0.25], ["Te", "8h", 0.3341, 0.8341, 0]], "relaxed_in": "r²SCAN+rVV10", "starting_structure": "a calculated one from the Materials Project"}, "values": {"electron_mass_mₑ": 0.088, "electron_masses_by_direction_mₑ": {"in the ab plane": 0.22, "along c": 0.04}, "electron_density_of_states_mass_mₑ": 0.12, "effective_density_of_conduction_states_at_300_K_per_cm3": 1e+18, "conduction_bottom_at": "Γ", "distance_to_the_next_conduction_band_eV": 0.46, "hole_mass_mₑ": 0.24, "hole_masses_by_direction_mₑ": {"in the ab plane": 0.27, "along c": 0.19}, "hole_density_of_states_mass_mₑ": 0.23, "effective_density_of_valence_states_at_300_K_per_cm3": 2.8e+18, "valence_top_at": "Γ", "distance_to_the_next_valence_band_eV": 0.16}, "ground_state": {"method": "r²SCAN+rVV10", "program": "dft", "energy_above_hull_meV_per_atom": 5, "magnetic_order": "none"}, "notes_on_the_results": {"notes": ["Spin–orbit coupling, which is left out, takes much of HSE06's gap, so the real masses may be far from these, and even several times lighter.", "Spin–orbit coupling may invert these bands, which would make these masses false.", "The remaining notes are on the crystal's structure and ground state.", "The crystal lies 5 meV per atom above another structure of this formula, one from our own calculations in space group Cc.", "In r²SCAN+rVV10, a gap as narrow as this crystal's is often half the real one, or less."]}, "run_times": {"this_property": ["r²SCAN+rVV10 single point with band energies, 6 runs (16 atoms, 75 k-points): from 8 s (bands at 18 k-points) to 56 s (bands at 249 k-points) on 16 vCPUs (AMD EPYC), summing to 3.5 min.", "BoltzTraP2, band interpolation and Boltzmann transport (16 atoms, 5 bands, 591 irreducible k-points): 9 s on 4 vCPUs (AMD EPYC).", "Together these used 57 vCPU-minutes."]}}